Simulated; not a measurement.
{"formula": "Ba2YCu3O7", "space_group": "Pmmm", "property": "relaxed structure and ground state", "method": {"name": "PBE", "program": "dft", "in_general": "The crystal is relaxed with density functional theory in a plane-wave PAW code, using PBE, a GGA functional, with spin. DFT starts from a learned potential's guess (PET-MAD or PET-OMat) where that lies near the starting structure, and from the starting structure too where the guess goes far. A few collinear magnetic orders are tried wherever a moment survives, and the relaxation keeps the starting symmetry unless such an order lowers it. All this is at 0 K, for perfectly ordered crystals, without zero-point energy, spin–orbit coupling, a Hubbard U or long-range dispersion forces."}, "values": {"volume_Å3_per_atom": 13.61, "density_g_per_cm3": 6.25, "formation_energy_eV_per_atom": -1.813, "band_gap_eV": 0.0, "magnetic_order": "none"}, "structure": {"cell": {"a": 3.827, "b": 3.92, "c": 11.793}, "sites": [["Ba", "2q", 0, 0, 0.3197], ["Y", "1a", 0, 0, 0], ["Cu", "1h", 0.5, 0.5, 0.5], ["Cu", "2t", 0.5, 0.5, 0.1471], ["O", "1d", 0.5, 0, 0.5], ["O", "2r", 0, 0.5, 0.12], ["O", "2s", 0.5, 0, 0.1219], ["O", "2t", 0.5, 0.5, 0.3406]], "relaxed_in": "PBE", "starting_structure": "a measured one from the Crystallography Open Database", "before_relaxation": {"space_group": "Pmmm", "cell": {"a": 3.814, "b": 3.881, "c": 11.639}, "sites": [["Ba", "2q", 0, 0, 0.3173], ["Y", "1a", 0, 0, 0], ["Cu", "1h", 0.5, 0.5, 0.5], ["Cu", "2t", 0.5, 0.5, 0.1455], ["O", "1d", 0.5, 0, 0.5], ["O", "2r", 0, 0.5, 0.1225], ["O", "2s", 0.5, 0, 0.123], ["O", "2t", 0.5, 0.5, 0.3412]]}}, "measured": ["Measured at an unlisted temperature: a = 3.814 Å, b = 3.881 Å and c = 11.639 Å (Capponi et al., Europhysics Letters (EPL), 1987; COD 1001455). The relaxed volume is 2.7% larger. In the measured cell, the relaxed fractional coordinates put every atom within 0.03 Å of its measured place."], "notes_on_the_results": {"notes": ["Relaxed Ba₂YCu₃O₇: space group Pmmm, 13 atoms in the primitive cell, 13.61 Å³ per atom, 6.25 g/cm³", "Neighbours: Ba has 10 O at 2.75 to 3.06 Å. Y has 8 O (4 at 2.39 and 4 at 2.42 Å) [YO₈ cube]. Cu1 has 4 O (2 at 1.88 and 2 at 1.96 Å) [CuO₄ square]. Cu2 has 5 O (2 at 1.94, 2 at 1.98 and 1 at 2.28 Å) [CuO₅ square pyramid]. O1 has 2 Cu at 1.96 Å (180° apart) and 4 Ba at 2.86 Å. O2 and O3 have 2 Cu at 1.94 to 1.98 Å (161 to 163° apart), 2 Y at 2.39 to 2.42 Å and 2 Ba at 3.02 to 3.06 Å. O4 has 2 Cu at 1.88 and 2.28 Å (180° apart) and 4 Ba at 2.75 Å. The shortest Y–Cu distance is 3.24 Å, Ba–Cu 3.41 Å, Cu–Cu 3.47 Å, Ba–Y 3.77 Å, Ba–Ba 3.83 Å and Y–Y 3.83 Å.", "Formation energy: −1.813 eV per atom, from bcc Ba (space group Im-3m), hcp Y (space group P6_3/mmc), fcc Cu (space group Fm-3m) and O₂ molecules.", "Magnetism: no moments. No lower state came from starting with parallel or opposed spins.", "Band gap (PBE): none, so it is a metal. The density of states at the Fermi level, averaged over about 0.1 eV, is 0.30 per eV per atom."]}, "run_times": {"this_calculation": ["PBE single point, 17 runs: from 6 s (13 atoms, 96 k-points, light settings) to 39 s (26 atoms, 48 k-points, spin-polarised, light settings) on 4 vCPUs, summing to 6.1 min.", "PBE relaxation (13 atoms, 240 k-points, 7 steps): 10 s on 16 vCPUs (AMD EPYC).", "PBE single point with band energies (13 atoms, 270 k-points, bands at 219 k-points): 7 s on 16 vCPUs (AMD EPYC).", "Together these used 29 vCPU-minutes."]}}